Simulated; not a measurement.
{"formula": "TiFe2Pt", "space_group": "P4/mmm", "property": "surface energy and work function", "of": {"face": "(0 0 1)", "terminations": ["TiPt, with 2 Fe at 1.88 Å beneath it as cut", "2 Fe, with TiPt at 1.88 Å beneath it as cut"]}, "method": {"name": "r²SCAN on a slab", "program": "dft", "known_error": "In our r²SCAN tests on four faces of Fe and Ni, work functions were 0.25 to 1.0 eV too low, and Fe's mean surface energy matched measurement; other magnets' are untested."}, "notes": ["The slab was started in the crystal's magnetic order, and no other was tried at the face.", "The surface stress is rough: in our test on one face of a metal, it went from 0.8 to 1.9 N/m with the mesh and the thickness.", "The moments are sizes, for each element's outermost atoms, however deep those lie. Each is within a sphere whose radius is about 0.4 of its atom's shortest bond, so a change in that bond at the face changes the value by that alone.", "The cut breaks 27.8 Fe–Pt (2.67 Å) and 27.8 Ti–Fe (2.67 Å) bonds per nm², for the two new faces together.", "The slab's two sides differ, so its energy and stress are their means, and any pair of numbers is in the order of the terminations.", "The slab is bare and stoichiometric. A learned potential (PET-OMat) chose its cut and starting positions, from which r²SCAN relaxed it, with its middle held. A reconstruction may have been missed, and no other thickness was tried.", "The values leave out spin–orbit coupling.", "The remaining notes are on the crystal's structure and ground state.", "r²SCAN puts the magnetic metals Cr, Fe and Co too low in energy beside many of their compounds, so one that has been made can seem unstable, most of all where that element is among its competing phases.", "r²SCAN can give a metal moments that are too large, or that the real one lacks, and can choose the wrong order."], "values": {"mean_surface_energy_J_per_m2": 2.37, "work_function_eV": [4.43, 4.37], "mean_tensile_surface_stress_averaged_over_directions_N_per_m": 3.1, "outer_atoms_move_out_from_slab_middle_A": [{"Ti": 0.06, "Pt": -0.07}, {"Fe": 0.02}], "moment_within_spheres_of_topmost_atoms_μB": [{"Ti": 0.94, "Fe": 2.67}, {"Ti": 0.98, "Fe": 3.03}], "their_moment_within_spheres_in_the_crystal_μB": [{"Ti": 0.93, "Fe": 2.6}, {"Ti": 0.93, "Fe": 2.6}]}, "structure": {"cell": {"a": 3.794, "c": 3.767}, "sites": [["Ti", "1a", 0, 0, 0], ["Fe", "2e", 0, 0.5, 0.5], ["Pt", "1c", 0.5, 0.5, 0]], "relaxed_in": "r²SCAN", "starting_structure": "a calculated one from the Alexandria database", "slab": {"atoms": 12, "thickness_A": 11.3, "surface_cell": {"a": 3.79, "b": 3.79, "gamma": 90.0}}}, "ground_state": {"method": "r²SCAN", "program": "dft", "energy_above_hull_meV_per_atom": 80, "magnetic_order": "ferrimagnetic"}, "run_times": {"this_property": ["The learned potential PET-OMat, first guess at the structure, which DFT may not use (4 atoms): 8 s on 4 vCPUs (AMD EPYC).", "The learned potential PET-OMat, screening and relaxations of candidate slabs, 3 runs (at most 96 atoms): from 22 s (1 face) to 2.5 min (13 faces) on 16 vCPUs, summing to 3.6 min.", "r²SCAN relaxation in a fixed cell, 3 runs (spin-polarised, cell with vacuum): from 30 s (12 atoms, 100 k-points, 6 steps) to 54 s (12 atoms, 100 k-points, 7 steps) on 16 vCPUs, summing to 2.0 min.", "r²SCAN single point, 3 runs (spin-polarised, cell with vacuum): from 31 s to 60 s (both of those: 12 atoms, 225 k-points) on 16 vCPUs, summing to 2.1 min.", "r²SCAN single point, 3 runs (4 atoms, spin-polarised): from 31 s (4,050 k-points) to 2.5 min (3,630 k-points) on 4 vCPUs (Intel Xeon), summing to 3.8 min.", "Together these used 2.3 vCPU-hours.", "These runs were for 3 cuts of its faces together."]}}